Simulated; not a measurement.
{"property": "capture of carriers at a defect's level", "host": "polar orthorhombic HfO₂", "formula": "HfO2", "space_group": "Pca2_1", "defect": "N on a site of O", "symbol": "N_O", "level": "(+2/+1)", "lies_on": "site 1 of O's 2 kinds (3 Hf at a mean 2.10 Å in the crystal)", "method": "Every value is calculated by DFT, and not measured, in our plane-wave PAW DFT code. Each is under its method's name: the screened hybrid HSE06; DD-r²SCAN, which is r²SCAN with a share of 1/ε∞ = 0.212 of unscreened exact exchange; the middle-range hybrid HISS; or plain r²SCAN, whose gap is too narrow. The cell has 144 sites, on r²SCAN's lattice, with one mean-value k-point and smooth cutoffs centred on 510 eV (HSE06 and HISS) and 540 eV (DD-r²SCAN and r²SCAN). Each charge's start came from a search of many sites, shapes and spins in r²SCAN and HSE06, on an earlier build. HSE06 relaxed those starts. To find two states that a downhill path joins, one charge's structure is then given the other charge and relaxed. Each method relaxed both states at those spins, and followed each along the line through the minima, with closed shells kept unpolarised. Lower electronic states were searched for at both minima's structures, and not at the other points. The points take a looser SCF tolerance than the default, which moved a test's energy by under 0.2 meV. Where the carrier leaves its orbital on the defect, the difference of the two curves is extended as a straight line. Levels have Kumagai and Oba's correction (Phys. Rev. B 89, 195205), and count from that method's own band edges. The ions beyond the cell are added, as a second vibration that a point charge displaces, to the relaxation energies, Huang–Rhys factors, light, barriers and cross-sections. Cross-sections follow Alkauskas, Yan and Van de Walle (Phys. Rev. B 90, 075202), on each method's anharmonic curves. All take HSE06's electron–phonon coupling with the bands within 26 meV of the edge, uncorrected for the cell's charge, and a point charge's Sommerfeld factor at HSE06's harmonic mean mass. That analysis is by our own code. There is no spin–orbit coupling, dispersion term, vibrational entropy or narrowing of the gap by vibrations.", "lab_check": {"result": "This kind missed most of the marks that were set before it was compared with measurements. Only its levels passed. The figures are HSE06's, mostly for Si, Ge and GaN, and no gate oxide or silicon nitride was checked.", "levels": "Passed in HSE06 and DD-r²SCAN, and missed in the other two. 55 of 57 were found, and missed by 0.13 eV on average (10% of the gap), and by up to 0.67. DD-r²SCAN's missed by 0.13, HISS's by 0.18 and r²SCAN's by 0.28. Differences within a host missed by 0.14 eV, which is 90% of their mean size, though those over 0.2 eV had the right sign in 93% of pairs. The only three in oxides (Ga₂O₃ and ZnO) were all about 0.4 eV too shallow (34 to 71% of their depth). HSE06's gaps of GaN and AlN are 8% too narrow, and the other hybrids' 5 to 16% too wide. Oxides' gaps may be further off.", "relaxation_energies": "Missed. 20 were too large by 0.17 eV on average (53% of the measured mean), as an offset and not a factor, and the other hybrids' were larger still. In GaN about 0.07 eV of that comes from how the measured ones are defined. Changes within a host were good to 28%, and those over 0.1 eV had the right sign in 96% of pairs. Ten phonon energies were 37% too low, largely as they leave out the ions beyond the cell.", "light": "Missed. All 16 energies were too low, by 0.45 eV on average (17%; DD-r²SCAN's missed by 12% and HISS's by 11%) and by up to 1.3 in ZnO, though changes over 0.2 eV within a host all had the right sign. Ten widths in GaN were within 11% on average, but their order was unreliable.", "cross_sections": "Missed badly. 30 of 44 got a value. The 16 that release under three times their relaxation energy were off by a median factor of 10, and by up to 10⁵. The other 14 were off by a median factor of about 6,000, and by up to 10¹⁰ or more, nearly all too low, as were all 7 at attractive centres.", "barriers": "Missed. The cross-sections' own had a value for only 11, which missed by 0.02 eV on average, or as much as their size. Of the 16 classical barriers on the curves, 8 were under 0.1 eV, and the rest were 0.12 to 2.3 eV. So a high barrier or a small cross-section here doesn't show that the real capture is slow."}, "known_error": "A random sample, of 69 levels of 25 defects, was repeated in HSE06 in a cell about twice as large, at one k-point. In gaps over 2 eV the levels moved by 0.3% of the gap on average, the relaxation energies by 1.5% of their mean and the barriers by 5% of theirs. In narrower gaps those were 1.3%, 7% and 27%, the last mostly in a few cases. Cross-sections typically moved under twofold, but at worst by over 10⁵ (in Ge). By the later, fuller set of those repeats, about one in nine distances between the minima, and one in seven Huang–Rhys factors, moved by 10% or more. Searching 26 crossings in all coordinates changed their barriers by about 20% of their mean, and lowered 5 by over 0.1 eV. In a small cell, VASP's HSE06 repeated 172 sums of the two relaxation energies to 0.3% of their mean in the wider gaps, and to 0.5% in the narrower. In one more it ended in another electronic state, and was 55% higher. A barrier that rests on an extended curve is rough. Searching 61 defects again, with three times the random moves, found a lower state at 7 of their 183 stable charges (4%).", "definitions": "Q is the mass-weighted distance along the straight line from the higher charge's minimum (x = 0) to the lower's (x = 1). A charge's relaxation energy is its energy at the other's structure above its own minimum. Its phonon energy is from the cell's curvature along Q about that minimum, and its Huang–Rhys factor counts the phonons in its relaxation. A barrier on the curves is the least classical energy at which the two states meet, with the carrier at its band's edge. Tunnelling or a crossing off the line can make a real activation energy far lower, and a repulsive centre's field adds to it. Marcus's is (released − λ)²/4λ, for the mean relaxation energy λ, where the two are within twofold. A capture is inverted if it releases more than the final charge's relaxation energy. Light's energies are vertical ones, between the level and that band's edge. They're given where they lie in the gap and both charges keep the carrier on the defect, and don't show that it glows. A width is at half height, for a Gaussian. It takes one vibration along the line for all those in the cell, and so is narrower than they would give wherever soft and stiff ones both take part. A cross-section is for direct capture by many phonons alone, into one final structure, and is the coefficient over √(3kT/m), with the density-of-states mass. It leaves out capture through excited or hydrogen-like states, other vibrations, Auger capture and light, so a real one can be far larger. The carrier is taken to be in its band, though many oxides trap holes by themselves. A host's atom between the sites, with an empty site beside it, has sometimes just swung aside by about 1 Å, with its bonds whole. A small v is a vacancy.", "band_gap_eV": {"HSE06": 6.09, "DD-r²SCAN": 6.88, "HISS": 6.97, "r²SCAN": 4.94}, "level_above_valence_band_eV": {"HSE06": 1.53, "DD-r²SCAN": 1.95, "HISS": 2.11, "r²SCAN": 0.77}, "distance_between_the_minima_u½Å": {"HSE06": 3.21, "DD-r²SCAN": 3.27, "HISS": 3.29, "r²SCAN": 3.11}, "longest_move_of_an_atom_Å": {"HSE06": 0.24, "DD-r²SCAN": 0.25, "HISS": 0.25, "r²SCAN": 0.25}, "part_of_each_relaxation_energy_from_ions_beyond_the_cell_eV": 0.29, "states": [{"charge": 2, "net_spin_μB": 1, "structure_in_HSE06": "One N lies 0.54 Å from a 3-fold site of O, with 1 O at 1.36 Å and 3 Hf at 2.17 to 2.63 Å. Of the host's other atoms, these have drawn apart: Hf–O from 2.14 to 3.12 Å.", "relaxation_is_a_rough_one_from_an_extended_curve_in": "r²SCAN", "relaxation_energy_eV": {"HSE06": 1.36, "DD-r²SCAN": 1.41, "HISS": 1.49, "r²SCAN": 1.18}, "phonon_energy_meV": {"HSE06": 31, "DD-r²SCAN": 31, "HISS": 31, "r²SCAN": 30}, "Huang_Rhys_factor": {"HSE06": 38.0, "DD-r²SCAN": 40.0, "HISS": 42.0, "r²SCAN": 33.0}}, {"charge": 1, "net_spin_μB": 0, "structure_in_HSE06": "One N lies 0.39 Å from a 3-fold site of O, with 1 O at 1.51 Å and 4 Hf at 2.14 to 2.92 Å. Of the host's other atoms, these have drawn apart: Hf–O from 2.14 to 3.12 Å.", "relaxation_energy_eV": {"HSE06": 1.43, "DD-r²SCAN": 1.48, "HISS": 1.54, "r²SCAN": 1.34}, "phonon_energy_meV": {"HSE06": 32, "DD-r²SCAN": 32, "HISS": 33, "r²SCAN": 32}, "Huang_Rhys_factor": {"HSE06": 39.0, "DD-r²SCAN": 40.0, "HISS": 41.0, "r²SCAN": 37.0}}], "electron_capture": {"reaction": "N_O(+2) + e⁻ → N_O(+1)", "centre": "attractive", "energy_released_eV": {"HSE06": 4.56, "DD-r²SCAN": 4.93, "HISS": 4.86, "r²SCAN": 4.17}, "barrier_on_the_curves_eV": {"DD-r²SCAN": "over 2.5"}, "Marcus's_barrier_eV": {"HSE06": 1.79, "DD-r²SCAN": 2.09, "HISS": 1.86, "r²SCAN": 1.67}, "emitted_light_eV": {"HSE06": 3.12, "DD-r²SCAN": 3.44, "HISS": 3.32, "r²SCAN": 2.83}, "its_width_at_0_K_eV": {"HSE06": 0.56, "DD-r²SCAN": 0.57, "HISS": 0.58, "r²SCAN": 0.55}, "absorbed_light_that_frees_the_carrier_eV": {"HSE06": 5.91, "DD-r²SCAN": 6.34, "HISS": 6.35}, "doubts_on_the_cross_section": "In HSE06 the capture releases over three times its relaxation energy, where one vibration gives far too little, and other routes usually take over. An attractive centre often captures much faster through its hydrogen-like states.", "direct_multiphonon_cross_section_at_300_K_cm²": {"HSE06": "under 1e-24", "DD-r²SCAN": "under 1e-24", "HISS": "under 1e-24", "r²SCAN": "under 1e-24"}, "in_HSE06": {"coupling_eV_per_u½Å": 0.021, "coupling_taken_at": "N_O(+1)", "Sommerfeld_factor_at_300_K": 20.0}}, "hole_capture": {"reaction": "N_O(+1) + h⁺ → N_O(+2)", "centre": "repulsive", "energy_released_eV": {"HSE06": 1.53, "DD-r²SCAN": 1.95, "HISS": 2.11, "r²SCAN": 0.77}, "barrier_rests_on_an_extended_curve_in": "HSE06, DD-r²SCAN and r²SCAN", "barrier_on_the_curves_eV": {"HSE06": 0.01, "DD-r²SCAN": 0.06, "HISS": 0.08, "r²SCAN": 0.04}, "Marcus's_barrier_eV": {"HSE06": 0.0, "DD-r²SCAN": 0.04, "HISS": 0.06, "r²SCAN": 0.05}, "emitted_light_eV": {"HSE06": 0.18, "DD-r²SCAN": 0.54, "HISS": 0.62}, "absorbed_light_that_frees_the_carrier_eV": {"HSE06": 2.97, "DD-r²SCAN": 3.43, "HISS": 3.64, "r²SCAN": 2.11}, "doubts_on_the_cross_section": "The coupling along the line is very weak, as it is where symmetry forbids it, so other vibrations, or a band just past the edge, may carry the capture.", "direct_multiphonon_cross_section_at_300_K_cm²": {"HSE06": 1.6e-18, "DD-r²SCAN": 3.6e-19, "HISS": 2.3e-19, "r²SCAN": 3.5e-19}, "its_range_among_the_hybrids_in_decades": 0.8, "in_HSE06": {"coupling_eV_per_u½Å": 0.0022, "coupling_taken_at": "N_O(+2)", "Sommerfeld_factor_at_300_K": 0.0097, "coefficient_at_300_K_cm³_per_s": 9.8e-12, "cross_section_cm²": {"150 K": 4.2e-19, "450 K": 2.6e-18}, "its_activation_energy_near_300_K_eV": 0.04}}, "agreement_between_methods": {"the_level_lies": {"in the gap's lower half": "HSE06, DD-r²SCAN, HISS and r²SCAN"}, "the_lower_barrier_on_the_curves_is": {"the hole's": "HSE06, DD-r²SCAN, HISS and r²SCAN"}, "the_electron's_capture_is": {"inverted": "HSE06, DD-r²SCAN, HISS and r²SCAN"}, "the_hole's_capture_is": {"inverted": "HSE06, DD-r²SCAN and HISS", "not inverted": "r²SCAN"}, "range_of_λ_among_the_hybrids_as_percent_of_its_mean": 8}, "atoms_in_HSE06": {"orbital_that_takes_the_carrier": "By Löwdin's projections at x = 0.5 and one k-point, which can make like atoms differ, it has 54% on N1 (mostly p), 18% on O1 (mostly p) and 6% on Hf3 (mostly d), and 1% on the half of the atoms that is furthest from the defect.", "bonds_and_near_distances_that_change_most_Å_from_+2_to_+1": ["Hf3–N1 2.629 → 2.263", "O1–N1 1.356 → 1.512", "Hf3–O6 2.129 → 2.283", "Hf4–O1 2.223 → 2.136", "Hf2–O5 2.118 → 2.204", "Hf2–N1 2.224 → 2.143"], "columns": "atom | place at x = 0, in Å from the defect's middle | move to x = 1, in Å | moments at x = 0 and 1, in μB | Bader charges likewise", "nearest_atoms": ["N1 | 0.00 0.00 0.00 | 0.14 -0.07 -0.18 | 0.56 0.00 | -0.58 -1.03", "O1 | -1.31 0.32 -0.18 | -0.01 -0.01 -0.07 | 0.22 0.00 | -0.84 -0.97", "Hf1 | -1.32 -1.54 0.75 | 0.05 0.07 -0.03 | 0.01 0.00 | 2.71 2.72", "Hf2 | 1.41 1.60 0.63 | -0.06 -0.09 -0.01 | 0.04 0.00 | 2.75 2.75", "O2 | -0.21 2.50 -0.70 | -0.02 0.03 0.01 | 0.00 0.00 | -1.38 -1.38", "O3 | -0.78 -0.33 2.49 | 0.01 0.01 0.02 | 0.03 0.00 | -1.37 -1.38", "Hf3 | 1.03 -1.32 -2.03 | -0.08 0.08 0.08 | 0.05 0.00 | 2.77 2.76", "O4 | -0.20 -2.60 -0.66 | -0.02 -0.07 0.02 | 0.01 0.00 | -1.40 -1.40", "Hf4 | -1.53 1.50 -2.04 | 0.01 -0.02 0.03 | 0.01 0.00 | 2.77 2.78", "O5 | 2.58 2.84 1.89 | 0.00 -0.01 0.01 | 0.00 0.00 | -1.39 -1.40", "O6 | 2.56 -2.23 -3.20 | 0.02 -0.01 0.01 | 0.01 0.00 | -1.39 -1.40"]}, "curves_in_HSE06": {"columns": "x | Q in u½Å | the cell's energy in eV above its own minimum, of N_O(+2) | of N_O(+1). Brackets mark a point that the curve leaves out, as one charge's electrons are changing their state there or before it, and a dash one that wasn't obtained.", "points": ["-1.40 | -4.49 | 2.615 | 6.461", "-1.05 | -3.36 | 1.415 | 4.693", "-0.70 | -2.26 | 0.614 | 3.244", "-0.35 | -1.14 | 0.150 | 2.061", "0.00 | 0.00 | 0.000 | 1.141", "0.25 | 0.80 | 0.071 | 0.653", "0.50 | 1.61 | 0.277 | 0.297", "0.75 | 2.41 | 0.611 | 0.077", "1.00 | 3.21 | 1.063 | 0.000", "1.34 | 4.31 | (1.800) | 0.158", "1.66 | 5.32 | – | 0.630", "1.95 | 6.26 | – | 1.438", "2.23 | 7.17 | – | 2.646"]}, "host_crystal": {"primitive_cell_Å": ["0.0000 5.0301 0.0000", "0.0000 0.0000 5.0588", "5.2461 0.0000 0.0000"], "supercell_matrix": [[-2, 1, -1], [1, -2, -1], [-1, -2, 1]], "nearest_image_Å": 12.4, "means_over_directions_in_r²SCAN": {"optical_permittivity": 4.71, "static_permittivity": 21.6, "mean_longitudinal_optical_phonon_meV": 81}, "masses_of_one_band_and_valley_in_HSE06": {"electron": {"density_of_states": 1.9, "harmonic_mean": 1.8}, "hole": {"density_of_states": 3.5, "harmonic_mean": 1.9}}}, "notes_on_the_results": {"notes_with_values_in_HSE06_unless_they_name_another_method": ["This N_O(+2) lies 0.19 eV above the lowest that was found at that charge, and so is metastable. The level between the two charges' lowest states is at 1.73 eV from the valence band's edge."]}, "run_times": ["HSE06 relaxation and search for lower electronic states in our DFT code, 4 runs (144 atoms): 30 to 40 s each on one H100.", "HSE06 in our DFT code: both charges' relaxations, the points of both curves, and the searches for lower electronic states (144 atoms): 226 s on one H100.", "HSE06 relaxation of the perfect supercell, and band edges in the primitive cell, in our DFT code (144 atoms): 20 s on one H200.", "HSE06 electron–phonon couplings with the band edges in our DFT code (144 atoms): 217 s on one H100.", "DD-r²SCAN in our DFT code: both charges' relaxations, the points of both curves, and the searches for lower electronic states (144 atoms): 290 s on one H100.", "DD-r²SCAN relaxation of the perfect supercell, and band edges in the primitive cell, in our DFT code (144 atoms): 23 s on one H200.", "HISS in our DFT code: both charges' relaxations, the points of both curves, and the searches for lower electronic states (144 atoms): 330 s on one H100.", "HISS relaxation of the perfect supercell, and band edges in the primitive cell, in our DFT code (144 atoms): 46 s on one H200.", "r²SCAN in our DFT code: both charges' relaxations, the points of both curves, and the searches for lower electronic states (144 atoms): 1,128 s on 32 vCPUs (AMD EPYC 9755).", "r²SCAN relaxation of the perfect supercell, and band edges in the primitive cell, in our DFT code (144 atoms): 34 s on 32 vCPUs (AMD EPYC)."]}